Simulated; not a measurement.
{"subject": "a clean grain boundary", "material": "Os (hcp)", "boundary": "(21-31) twin boundary", "method": "Plane-wave PAW DFT in our DFT code, at 0 K, without vibrations or spin–orbit coupling. The cell is a periodic bicrystal of 52 atoms, with two equivalent boundaries about 12 Å apart. r²SCAN relaxed its atoms (to 0.01 eV/Å, from a shaken start in place of the program's test for saddles) and its third vector, with the other two held at r²SCAN's bulk lattice. The boundary's energy is the bicrystal's excess over the perfect crystal, on the same k-points in the plane. The work of separation is the energy to part one boundary into two faces in the same repeat, so it has no plastic work and no larger reconstruction. The faces are as the cut leaves them, and may keep part of the boundary. r²SCAN relaxed the faces on a coarser mesh, and their energy is on the bicrystal's. The values in PBEsol and RPBE are single points on r²SCAN's structures, scaled evenly to each method's own bulk volume. The bicrystal's mesh has 104 k-points, a Gaussian smearing of 0.15 eV is extrapolated to none, and the smooth cutoff's middle is 540 eV in r²SCAN, 450 eV in PBEsol and 450 eV in RPBE. The search for lower electronic states was on for these energies.", "search": "Potentials only proposed the structures. 1,105 trials, many with annealing, varied the grains' slide and the boundary's number of atoms, in repeats of up to 2 coincidence cells. Most ran on the learned potential NEP89, and the learned potential PET-MAD ranked the best. The first two searches, which were independent, ended on the same energy. r²SCAN relaxed 2 candidates, and this is the lowest that ended soundly, or the simplest within 0.003 J/m² plus 0.7% of it. The cut is the weakest that the potential found among 37 flat and wavy ones, with the two weakest compared in r²SCAN.", "lab_check": "This sort missed its lab check, of clean boundaries in metals. The median of three of our higher-energy boundaries stood for a polycrystal. The energies were measured hot, and ours are at 0 K. Works of separation are unchecked.", "our_tests": "These are of samples from all our crystals. Of 62 boundaries searched again, about three times as long and from other seeds, 4 fell by 3 to 5% in energy and no other by over 1%. In 30, grains 1.7 times as thick changed the energy by 1.3% on average (at most 6.5%), and the excess volume by 0.03 Å (10% of its mean). Relaxing 13 again, with no symmetry and the program's own tolerances and test for saddles, left 12 within 0.5%, while one grain of the other transformed. On six, VASP's r²SCAN was within 3% of our DFT code's in the work of separation, and in the energy within 4%, or 0.003 J/m² for a twin of 0.02.", "geometry": {"relation": "The upper grain is the lower one turned by 180° about the boundary's normal.", "disorientation_deg": 32, "lower_grain's_directions": {"x": "[-12-1-3]"}, "r²SCAN_lattice_constants_A": [2.738, 2.738, 4.318], "in_series": ["twins by 180° about the boundary's normal"]}, "boundary_energy_J_m2": {"r²SCAN": 2.339, "PBEsol": 2.48, "RPBE": 2.168}, "work_of_separation_J_m2": {"r²SCAN": 6.1, "PBEsol": 6.36, "RPBE": 5.19}, "agreement": "The methods agree on the sign of the boundary's energy, and span 13% of r²SCAN's value. The methods agree on the sign of the work of separation, and span 19% of r²SCAN's value.", "r²SCAN_plain_faces": {"about": "r²SCAN relaxed the perfect crystal's slab, 14 Å thick or more and in its smallest repeat, at the flat cut on this plane that the potential found weakest. Where the grains' planes differ, it's the mean of their two slabs. The work to those faces is the work of that cleaving less the boundary's energy.", "work_of_cleaving_the_perfect_crystal_J_m2": 8.42, "work_of_separation_to_those_faces_J_m2": 6.08}, "r²SCAN_form": {"about": "A bond joins atoms within 3.28 Å. An atom is disturbed if its nearest shells, of twelve or more atoms, lie, as a root mean square, over a tenth of the shortest bond from their places in either grain. A hole's radius is the distance from its middle to the nearest nucleus. Counts are for one boundary.", "excess_volume_A3_per_A2": 0.32, "repeat_in_coincidence_cells": 1, "repeat's_area_A2": 31.9, "the_boundary's_plane_is": "no mirror or glide plane", "disturbed_atoms_per_nm2": 34.4, "net_bonds_missing_per_nm2": 21.9, "bonds_cut_in_separation_per_nm2": 37.6, "shortest_distances_A": {"bicrystal": {"Os–Os": 2.39}, "bulk": {"Os–Os": 2.68}}, "roomiest_hole's_radius_A": {"bicrystal": 2.14, "bulk": 1.91}}, "r²SCAN_sites": {"about": "The 12 most disturbed of the boundary's unlike sites, and then the bulk's.", "columns": ["element", "height_over_the_boundary_A", "in_each_repeat", "bonds", "shortest_bond_A", "mean_bond_A", "voronoi_volume_A3", "bader_charge_e"], "rows": [["Os", -0.6, 1, 10, 2.53, 2.68, 15.3, 0.03], ["Os", -0.23, 1, 12, 2.59, 2.8, 15.6, -0.04], ["Os", 0.58, 1, 10, 2.45, 2.77, 16.3, 0.06], ["Os", 0.94, 1, 10, 2.39, 2.67, 14.7, -0.01], ["Os", -1.42, 1, 10, 2.45, 2.65, 14.6, -0.04], ["Os", -1.36, 1, 10, 2.39, 2.65, 14.4, 0.02], ["Os", 1.63, 1, 11, 2.65, 2.75, 15.8, -0.01], ["Os", 1.72, 1, 11, 2.53, 2.67, 13.9, -0.02], ["Os", 2.45, 1, 11, 2.65, 2.7, 14.8, 0.02], ["Os", -2.13, 1, 11, 2.63, 2.7, 14.6, 0.01], ["Os", -2.22, 1, 12, 2.63, 2.75, 14.7, 0.01], ["Os", 2.56, 1, 12, 2.64, 2.73, 14.2, -0.03], ["Os", "bulk", null, 12, 2.68, 2.71, 14.0, 0.0]]}, "r²SCAN_other_forms": [{"repeat_in_coincidence_cells": 1, "boundary_energy_J_m2": 2.521, "excess_volume_A3_per_A2": 0.37}], "r²SCAN_structure": {"about": "The relaxed bicrystal, in Cartesian Å. One boundary lies at z = 11.73, and the other at about 0.", "cell": [[5.113, 0.0, 0.0], [-1.447, 6.248, 0.0], [0.0, 0.0, 23.465]], "atoms": ["Os 4.11 4.28 0.58", "Os 4.67 0.52 0.94", "Os 0.92 2.72 1.63", "Os 2.05 0.30 1.72", "Os 3.54 2.41 2.45", "Os 2.41 4.82 2.56", "Os -0.13 4.56 3.32", "Os 0.22 0.73 3.53", "Os 2.77 0.44 4.24", "Os 1.67 2.87 4.32", "Os 4.22 2.58 5.06", "Os 3.14 5.01 5.21", "Os 0.58 4.70 5.94", "Os 0.94 0.91 6.12", "Os 3.50 0.62 6.87", "Os 2.42 3.04 6.99", "Os -0.14 2.74 7.72", "Os 3.87 5.19 7.84", "Os 1.34 4.89 8.53", "Os 1.63 1.05 8.80", "Os 4.17 0.76 9.51", "Os 3.13 3.17 9.61", "Os 0.59 2.96 10.31", "Os -0.49 5.31 10.37", "Os 2.02 5.01 11.13", "Os 2.29 1.31 11.51", "Os -0.44 1.97 12.31", "Os -1.00 5.73 12.67", "Os 2.74 3.53 13.36", "Os 1.62 5.95 13.45", "Os 0.13 3.84 14.18", "Os 1.25 1.43 14.29", "Os 3.79 1.69 15.05", "Os 3.44 5.52 15.27", "Os 0.89 5.81 15.97", "Os 2.00 3.38 16.05", "Os -0.56 3.67 16.79", "Os 0.53 1.24 16.95", "Os 3.08 1.55 17.67", "Os 2.73 5.34 17.85", "Os 0.17 5.63 18.61", "Os 1.24 3.21 18.72", "Os 3.81 3.50 19.46", "Os -0.21 1.06 19.57", "Os 2.32 1.36 20.26", "Os 2.04 5.20 20.54", "Os -0.51 5.49 21.25", "Os 0.54 3.08 21.34", "Os 3.08 3.29 22.04", "Os 4.15 0.94 22.11", "Os 1.65 1.24 22.86", "Os 1.37 4.94 23.24"]}, "run_times": ["search for the boundary's low forms, on the learned potential NEP89 (in LAMMPS) and the learned potential PET-MAD, 2 runs: 411 s each on 16 vCPUs (AMD EPYC, Intel Xeon).", "r²SCAN relaxation of the bulk, in our DFT code (2 atoms): 34 s on 16 vCPUs (AMD EPYC).", "r²SCAN relaxation of one form of the boundary, with single points of it and of the perfect crystal, in our DFT code, 2 runs (52 to 56 atoms): 218 to 345 s each on 16 vCPUs (AMD EPYC).", "r²SCAN single points of the bicrystal and the perfect crystal, in our DFT code, 2 runs (52 to 56 atoms): 1,087 to 2,607 s each on 16 vCPUs (Intel Xeon, Intel Xeon Platinum 8375C).", "search for the weakest cut, on the learned potential PET-MAD (52 atoms): 87 s on 16 vCPUs (AMD EPYC).", "r²SCAN relaxation and single point of the cleaved cell, in our DFT code, 3 runs (32 to 52 atoms): 1,172 to 5,505 s each on 16 vCPUs (AMD EPYC 9755, Intel Xeon, Intel Xeon 6975P-C).", "PBEsol relaxation of the bulk, in our DFT code (2 atoms): 21 s on 16 vCPUs (AMD EPYC).", "PBEsol single points of the bicrystal and the perfect crystal, in our DFT code (52 atoms): 540 s on 16 vCPUs (AMD EPYC 9755).", "PBEsol single point of the cleaved cell, in our DFT code (52 atoms): 822 s on 16 vCPUs (AMD EPYC 9755).", "RPBE relaxation of the bulk, in our DFT code (2 atoms): 18 s on 16 vCPUs (AMD EPYC).", "RPBE single points of the bicrystal and the perfect crystal, in our DFT code (52 atoms): 368 s on 16 vCPUs (Intel Xeon).", "RPBE single point of the cleaved cell, in our DFT code (52 atoms): 471 s on 16 vCPUs (Intel Xeon).", "search for the perfect crystal's weakest flat cut, on the learned potential PET-MAD (32 atoms): 31 s on 8 vCPUs (AMD EPYC)."]}